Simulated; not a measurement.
{"formula": "YMo2Ga4", "space_group": "I4/mmm", "property": "Bader charges", "method": {"name": "r²SCAN, with Bader's analysis of the density", "program": "our DFT code", "known_error": "In our tests on over 100 crystals, our DFT code's and VASP's mean charges of an element differed by 0.01 e in the median, and by about 0.3 e at most, in perchlorates, where our DFT code's match a calculation with all the electrons."}, "notes": ["A Bader charge is not an oxidation state: in a salt it's usually smaller, and in an alloy it also counts how the atoms share the space.", "Our own script averages the atoms' charges, and gives any maximum of the density on a bond between two like atoms of a non-metal or metalloid to those atoms.", "Electrons between the atoms, as in an electride, count as an atom's unless the density has a maximum there."], "structure": {"cell": {"a": 6.611, "c": 5.373}, "sites": [["Y", "2a", 0, 0, 0], ["Mo", "4d", 0, 0.5, 0.25], ["Ga", "8h", 0.3068, 0.3068, 0]], "relaxed_in": "r²SCAN", "starting_structure": "a calculated one, made by putting other elements into a structure from the Materials Project or the Crystallography Open Database and relaxing it with the learned potential PET-OMat"}, "values": {"mean_charges_e": {"Y": 1.61, "Mo": 0.08, "Ga": -0.44}, "mean_basin_volumes_Å3": {"Y": 15.0, "Mo": 17.5, "Ga": 16.8}}, "ground_state": {"method": "r²SCAN", "program": "our DFT code", "energy_above_hull_meV_per_atom": 32, "magnetic_order": "none"}, "run_times": {"this_property": ["Our DFT code, r²SCAN single point with Bader charges (7 atoms, 9×9×9 k-mesh): 15 s on 4 vCPUs (AMD EPYC)."]}}